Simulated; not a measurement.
{"step": "IrO* → Ir* + O*", "face": "Ir(111)", "about": "Part of a network of reactions for the thermal atomic layer deposition of Ir on itself. The slab was cut from the crystal at rev-vdW-DF2's lattice (a = 3.859 Å), and is 11.1 Å thick, with its lowest 67% of atoms held. In rev-vdW-DF2's tests of this slab with Cl, CO and an adatom, a finer k-mesh than the energies' moved an energy of adsorption by up to 0.02 eV (1.0%), a wider cell (where the site was the same) by 0.05 eV (2.3%), and more held layers by 0.06 eV (2.9%), where the percentages are of those energies' mean size.", "method": "Plane-wave PAW DFT in our DFT code. rev-vdW-DF2 made the structures and vibrations, from starts that learned potentials proposed, and r²SCAN+rVV10, optB88-vdW and RPBE are single points on those structures. optB88-vdW is close kin to rev-vdW-DF2, so their agreement shows little, and RPBE has no dispersion, so it binds large fragments too weakly. A star marks what is adsorbed. Each fragment is alone in its cell on a clean face, where a film that grows is crowded and rough. Energies are electronic, with no zero-point energy unless they say so. The slab is Ir96, with its lowest 64 atoms held, in a cell of 1.03 nm² by 27.5 Å, with a dipole correction. Its k-mesh is 2×2 shifted for structures and 3×3 shifted for energies, which are extrapolated from a Gaussian smearing of 0.2 eV. Each energy had a search for lower electronic states. rev-vdW-DF2's also tested for a magnet, and the other methods have spin only where it found one. Wavenumbers are with the slab held still, so by the reduced mass the stretch of a bond to one of its atoms is too low, by up to about half where that atom is much the lighter. Reactants and products are each at their lowest found, and apart, from runs that aren't among those timed here. Atoms count as bonded within 1.22 times the sum of their covalent radii plus 0.1 Å, and hollows of different stacking aren't told apart.", "search": "The learned potential PET-MAD began 18 scans and 40 guesses with the bonds half made, and refined the lowest, which it also tried at 24 other places. DFT tried 2 of the lowest paths, and a lower one may exist. Moves between sites and conformers are taken to be faster than the step. One calculator jumped between all these structures, which is the likely cause of any warning on its trajectory's energy.", "known_errors": ["Against 15 barriers of small molecules on Ru, Rh, Ir and NiAl, derived from measurements (three are those of functionals that match molecular beams, one of them RPBE), the mean absolute error was 0.41 eV (46% of the mean size) in rev-vdW-DF2, 0.50 (55%) in r²SCAN+rVV10, 0.35 (39%) in optB88-vdW and 0.16 (18%) in RPBE. On average rev-vdW-DF2 put the 7 from the gas 0.56 eV (77%) too low, the 5 splittings on the surface 0.29 eV (31%) too low and the 3 recombinations 0.28 eV (22%) too high. In rev-vdW-DF2, 29 differences between them of over 0.2 eV (0.87 on average) were 58% off, and 86% had the right sign. So rev-vdW-DF2 missed our pass mark (0.2 eV and 25%, with differences under 50% off and 85% right in sign). RPBE met it. Trends between faces are barely tested. No measured case had a halogen, a precursor or a large ligand, or was on Mo or a silicide.", "In all 26 whole reactions that were checked against tabulated enthalpies (of metal halides, carbonyls and RuO₄), all four methods put the way from the gaseous precursor to the film too far uphill, by a mean 1.6 to 1.9 eV a molecule (47% to 57% of the mean size). Their spread doesn't show this error, and how it's shared among the steps is unknown.", "A random 162 steps were searched again on PET-MAD alone, about three times as hard and from another seed. In rev-vdW-DF2 its top was over 0.1 eV lower (about 14% of a typical barrier) in 24, and that much higher in 11. Only 10 of the lower ones were converged saddles that lead to the products, and those were at most 0.5 eV lower.", "As a test of the program alone, VASP made r²SCAN+rVV10 single points on the same structures for 1099 steps of smaller fragments without spin. Its barriers differed from our DFT code's by a mean 0.004 eV (0.6% of their mean size), and by at most 0.03."], "outcome": "The top is a saddle that was converged on DFT's forces, with a negative curvature along its mode. DFT relaxations from its two sides gave the structures before and after it. Those could stop at 0.05 eV/Å, so either may be a shelf and no true minimum.", "top_above_the_reactants_eV": {"rev-vdW-DF2": 1.73, "r²SCAN+rVV10": 1.81, "optB88-vdW": 1.69, "RPBE": 2.01, "range": "0.32 eV, 18% of their mean size (0.12 eV without RPBE)"}, "reaction_energy_eV": {"rev-vdW-DF2": 1.0, "r²SCAN+rVV10": 1.01, "optB88-vdW": 0.98, "RPBE": 1.31, "range": "0.33 eV, 31% of their mean size (0.03 eV without RPBE)", "signs": "agree"}, "rates": {"about": "By transition-state theory, at kT/h over the highest in free energy of the top and the two sides, with no tunnelling, diffusion or count of equivalent paths. Where two fragments meet, a constant is per site, and is to be multiplied by both coverages. The adsorbate's atoms vibrate harmonically on a rigid slab, with imaginary modes and those under 50 cm⁻¹ raised to that, which understates the entropy of what is loosely bound.", "°C": [200, 300, 400], "forward": {"rev-vdW-DF2_zero_point_change_to_the_top_eV": -0.02, "rev-vdW-DF2_prefactor_over_the_top_at_300_°C_per_s": "2.0e+12", "log10_rate_constant_per_s": {"rev-vdW-DF2": [-5.9, -2.7, -0.4], "r²SCAN+rVV10": [-6.8, -3.4, -1.1], "optB88-vdW": [-5.4, -2.3, -0.1], "RPBE": [-8.9, -5.2, -2.6], "range": [3.5, 2.9, 2.5], "range_without_RPBE": [1.4, 1.1, 1.0]}}, "backward": {"rev-vdW-DF2_zero_point_change_to_the_top_eV": -0.02, "rev-vdW-DF2_prefactor_over_the_top_at_300_°C_per_s": "6.9e+12", "log10_rate_constant_per_s": {"rev-vdW-DF2": [5.3, 6.7, 7.6], "r²SCAN+rVV10": [4.5, 6.0, 7.0], "optB88-vdW": [5.5, 6.8, 7.7], "RPBE": [5.5, 6.8, 7.8], "range": [1.0, 0.8, 0.8], "range_without_RPBE": [1.0, 0.8, 0.7]}}}, "in_rev-vdW-DF2": {"apart": {"IrO*": "Ir to 3 Ir", "Ir*": "Ir to 3 Ir", "O*": "O to 3 Ir"}, "along_the_path": {"before": {"eV_against_the_top_on_the_structures_mesh": -0.59, "parting_Ir1–O2_Å": 1.83, "bonded": "Ir to 3 Ir; O to 1 Ir"}, "top": {"eV_against_the_top_on_the_structures_mesh": 0.0, "parting_Ir1–O2_Å": 2.42, "bonded": "Ir to 3 Ir; O to 2 Ir"}, "after": {"eV_against_the_top_on_the_structures_mesh": -0.35, "parting_Ir1–O2_Å": 3.13, "bonded": "Ir to 3 Ir; O to 3 Ir"}}, "at_the_top": {"bonds_to_the_slab_Å": {"Ir1–Ir(s)": [2.44, 2.46, 2.54], "O2–Ir(s)": [2.01, 2.04]}, "bader_charge_e": -0.67, "bader_charges_e": {"Ir1": 0.09, "O2": -0.76}, "work_function_eV": {"clean": 5.75, "with_it": 5.34}, "d_band_centre_of_the_bonded_atoms_when_clean_eV": -2.13, "largest_move_of_a_slab_atom_Å": 0.17, "wavenumbers_cm-1": "174i 91 97 161 311 491", "structure_Å": "Ir1 0.00 0.00 1.91; O2 -1.28 -2.01 1.55; Ir(s) 1.53 0.66 0.10; Ir(s) -1.40 0.75 0.07; Ir(s) 0.13 -1.80 0.13; Ir(s) -2.67 -1.70 0.08"}}, "run_times": ["a search for a fragment's poses with the learned potential PET-MAD (98 atoms): 117 s on 16 vCPUs (AMD EPYC).", "a search for a step's saddles with the learned potential PET-MAD (98 atoms): 415 s on 16 vCPUs (AMD EPYC).", "rev-vdW-DF2 search for a saddle and its ends in our DFT code, with the learned potential PET-MAD choosing the steps (98 atoms): 783 s on 16 vCPUs (AMD EPYC).", "rev-vdW-DF2 relaxation of a slab in our DFT code (96 atoms): 58 s on 16 vCPUs (AMD EPYC).", "rev-vdW-DF2 single point on a slab in our DFT code, with a search for lower electronic states, 3 runs (96 to 98 atoms): 30 to 457 s each on 16 vCPUs (AMD EPYC).", "r²SCAN+rVV10 single point on a slab in our DFT code, with a search for lower electronic states, 2 runs (96 to 98 atoms): 206 to 268 s each on 16 vCPUs (AMD EPYC).", "optB88-vdW single point on a slab in our DFT code, with a search for lower electronic states, 2 runs (96 to 98 atoms): 52 to 66 s each on 16 vCPUs (AMD EPYC).", "RPBE single point on a slab in our DFT code, with a search for lower electronic states, 2 runs (96 to 98 atoms): 39 to 48 s each on 16 vCPUs (AMD EPYC).", "rev-vdW-DF2 force constants of an adsorbate by finite differences in our DFT code (98 atoms): 249 s on 16 vCPUs (AMD EPYC)."]}